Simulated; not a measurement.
{"formula": "Ba2CoF6", "space_group": "Cmce", "property": "lattice thermal conductivity", "of": {"temperature_K": 300}, "method": {"name": "the phonons' Boltzmann equation with three-phonon, four-phonon and isotope scattering but none by spins, and wave-like tunnelling between branches, on forces from r²SCAN+U", "program": "The DFT code, phono3py 4.13 and FourPhonon 1.3, with our own scripts for the force constants", "known_error": "In our test of r²SCAN near 300 K on 7 crystals with such strongly damped phonons, it was typically a factor of 1.4 from the measured value, and mostly too low. None of those was a metal or a magnet, or held hydrogen."}, "notes": ["The crystal is taken as perfectly ordered, and any mixing of its elements on one kind of site, as in a solid solution, would usually lower the conductivity, and greatly if their masses differ widely.", "The conductivity is a mean over directions, for the perfect lattice as it is at 0 K, whether or not that survives to this temperature.", "The force constants were fitted to the forces in 78 randomly displaced supercells, with Born charges found by perturbation theory with PBEsol+U, on the crystal as relaxed in that, with a U of 3.32 eV on Co.", "The strongest bonds set the cubic forces' share, which says little of a loosely held atom.", "The carriers' medians are weighted by the heat that each mode carries, and that of the free path needn't be the product of the other two. These medians follow whichever modes still carry the heat, so more scattering can raise them.", "Branches are counted from the lowest at each wavevector.", "The phonons' mesh has 350 wavevectors, and a listed mode's share of the heat is that of all its equivalent wavevectors together. The modes nearest Γ also stand for the longer waves that the mesh misses, so their shares, and those of the lowest frequencies, depend on the mesh.", "Tunnelling between branches is in the conductivity, and is left out of the shares of the heat and of the medians.", "An element's sites are numbered in the order in which the structure lists them.", "The heat capacity and the diffusivity too are the vibrations' alone.", "Wavevectors q are in the reciprocal axes of the conventional cell. After ≡ comes the shortest equivalent one.", "The remaining notes are on the crystal's structure and ground state.", "In our tests on five chlorides and bromides, the gap in r²SCAN with a U was up to 1.5 eV too narrow. We have tested no fluoride, whose gap may be several eV too narrow.", "r²SCAN+U can choose the wrong magnetic order, or give one to a crystal that really has none."], "caution": "Some of these results are doubtful; see the notes after them.", "structure": {"cell": {"a": 7.881, "b": 10.334, "c": 7.412}, "sites": [["Ba", "8f", 0, 0.1756, 0.3911], ["Co", "4a", 0, 0, 0], ["F", "8f", 0, 0.0779, 0.7359], ["F", "16g", 0.1676, 0.1385, 0.0756]], "relaxed_in": "r²SCAN+U (U = 2.3 eV on Co)", "starting_structure": "a calculated one from the Alexandria database"}, "values": {"conductivity_W_per_m_K": 2.5, "conductivity_by_axis_W_per_m_K": {"a": 2.5, "b": 2.6, "c": 2.5}, "isotopically_pure_conductivity_W_per_m_K": 2.5, "conductivity_in_100_nm_grains_W_per_m_K": 2.1, "conductivity_by_axis_within_one_100_nm_grain_W_per_m_K": {"a": 2.2, "b": 2.0, "c": 2.0}, "frequency_below_which_heat_is_carried_in_100_nm_grains_cm-1": {"50%": 52, "90%": 131}, "percent_of_heat_by_the_lowest_three_branches_in_100_nm_grains": 62, "lattice_thermal_diffusivity_mm2_per_s": 1.1, "isochoric_heat_capacity_MJ_per_m3_K": 2.24, "heat_carriers": {"median_free_path_nm": 16, "median_speed_km_per_s": 2.2, "median_lifetime_ps": 5.5, "percent_of_heat_capacity_that_carries_half_the_heat": 1.2}, "frequency_below_which_heat_is_carried_cm-1": {"50%": 47, "90%": 117}, "percent_of_heat_by_frequency_cm-1": {"0 to 25": 16, "25 to 50": 39, "50 to 75": 19, "75 to 100": 11, "100 to 125": 6, "125 to 150": 2, "150 to 175": 1, "175 to 200": 1, "200 to 225": 1, "over 225": 4}, "percent_of_heat_by_branch": {"1": 24, "2": 27, "3": 18, "4": 5, "5": 5, "6": 2, "7 to 54": 18}, "modes_that_carry_the_most_heat": [{"branch": 3, "at": "q = (0, 1/5, 0)", "equivalent_wavevectors": 2, "frequency_cm-1": 30, "speed_km_per_s": 4.6, "lifetime_ps": 22, "percent_of_heat": 2.7}, {"branch": 2, "at": "q = (1/5, 1/5, 0)", "equivalent_wavevectors": 4, "frequency_cm-1": 29, "speed_km_per_s": 3.4, "lifetime_ps": 16, "percent_of_heat": 2.4}, {"branch": 3, "at": "q = (0, 0, 1/7)", "equivalent_wavevectors": 2, "frequency_cm-1": 30, "speed_km_per_s": 4.7, "lifetime_ps": 17, "percent_of_heat": 2.1}, {"branch": 1, "at": "q = (1/5, 1/5, 1/7)", "equivalent_wavevectors": 8, "frequency_cm-1": 26, "speed_km_per_s": 2.2, "lifetime_ps": 20, "percent_of_heat": 1.9}, {"branch": 1, "at": "q = (1/5, 1/5, 0)", "equivalent_wavevectors": 4, "frequency_cm-1": 23, "speed_km_per_s": 2.2, "lifetime_ps": 30, "percent_of_heat": 1.8}, {"branch": 3, "at": "q = (1/5, 0, 0)", "equivalent_wavevectors": 2, "frequency_cm-1": 43, "speed_km_per_s": 4.8, "lifetime_ps": 8.8, "percent_of_heat": 1.7}, {"branch": 2, "at": "q = (1/5, 1/5, 1/7)", "equivalent_wavevectors": 8, "frequency_cm-1": 37, "speed_km_per_s": 2.9, "lifetime_ps": 9.1, "percent_of_heat": 1.6}, {"branch": 2, "at": "q = (1/5, 0, 0)", "equivalent_wavevectors": 2, "frequency_cm-1": 15, "speed_km_per_s": 1.8, "lifetime_ps": 60, "percent_of_heat": 1.6}], "heat_capacity_weighted_anharmonic_linewidth_percent_of_frequency": 4.1, "cubic_forces_at_classical_thermal_displacements_percent_of_harmonic": 26, "four_phonon_percent_of_heat_carrying_phonons_scattering": 6, "tunnelling_percent_of_conductivity": 14}, "ground_state": {"method": "r²SCAN+U", "program": "dft", "energy_above_hull_meV_per_atom": 30, "magnetic_order": "ferromagnetic", "kind_of_order_is_decided_in_this_method": false}, "notes_on_the_results": {"notes": ["Those differ slightly, which adds to the error of any difference between the runs, and can by itself fail a check.", "The forces are those of the ferromagnetic state that was calculated, at 0 K. Its spins or orbitals then have less symmetry than the crystal, so the fit averages the force constants over their domains, and misses the harmonic forces by 0.7%. Heat that the spins carry is left out, and so is their scattering of phonons. That scattering would lower the lattice's part, above all where the spins are disordered. In our test at 300 K, MnF₂, MnO and MnTe, and NiO and Fe₂O₃ with a U, came out at 0.7 to 1.4 times their measured conductivities, but Cr₂O₃ at 3.4 times.", "The conductivity would be 6% higher without four-phonon scattering, and 1% higher in the relaxation-time approximation.", "Our own correction for the longest sound waves, which phono3py's mesh samples poorly, gives 11% of the conductivity.", "The grains' walls are taken to scatter every phonon. The conductivity in grains includes 0.35 W/(m K) of tunnelling, which was calculated again with the walls' scattering added to the modes' widths. The values by axis within one grain include tunnelling.", "Tunnelling isn't calculated again for the mean values without four-phonon scattering and with one isotope of each element, but is held at 0.35 W/(m K).", "By the fitted force constants, the lowest optical mode at Γ is 70 cm⁻¹, moving the atoms mostly along b, with 81% of its kinetic energy on Ba and 12% on Co; and the lowest mode of the waves that double the cell, at the zone-boundary point q = (1, 0, 0) ≡ (0, 1, 0), is 34 cm⁻¹, moving the atoms mostly along a, with 79% of its kinetic energy on Ba and 21% on F (20% on F2). Under 40 cm⁻¹ the fit can be off by tens of cm⁻¹, and can hide a weak instability. A mode can be low because its atoms are heavy, so these shares needn't show which atom is held most loosely.", "At 300 K its phonons are strongly damped. Heat then also shifts their frequencies, which is left out, and can change the value by a third or more.", "A separate calculation of its harmonic spectrum, by frozen waves, found no imaginary mode at its own wavevectors.", "The remaining notes are on the crystal's structure and ground state.", "Another structure of this formula, one built by analogy with a form of Ba₂CuF₆, in space group Cmce too but with its atoms arranged differently, lies 28 meV per atom below the crystal.", "Another structure of this formula, one from the Materials Project in space group I4/mmm, lies 23 meV per atom below the crystal.", "The magnetic order is undecided, since the lowest states are too close to rank with confidence."]}, "run_times": {"this_property": ["Drawing of randomly displaced supercells: 1 s on 4 vCPUs (AMD EPYC).", "r²SCAN+U single point, 67 runs (spin-polarised): from 21 s (54 atoms, 4 k-points) to 12 min (90 atoms, 2×2×2 k-mesh) on 16 vCPUs, summing to 3.4 h.", "r²SCAN+U single point, 7 runs (spin-polarised): from 9.3 min (54 atoms, 4 k-points) to 29 min (54 atoms, 2×2×2 k-mesh) on 16 vCPUs, summing to 2.2 h.", "r²SCAN+U single point, 8 runs (90 atoms, 4 k-points, spin-polarised): 11 to 21 min each on 32 vCPUs, summing to 2.2 h.", "r²SCAN+U single point, with its SCF unconverged, 8 runs (90 atoms, 4 k-points, spin-polarised): 4.7 to 12 min each on 16 vCPUs, summing to 70 min.", "PBEsol+U single point, 4 runs (18 atoms, spin-polarised): from 10 s (3×3×3 k-mesh, light settings) to 53 s (36 k-points) on 4 vCPUs (Intel Xeon), summing to 90 s.", "PBEsol+U search for the lowest filling of the orbitals, 2 runs (18 atoms, 8 k-points, spin-polarised, light settings): 10 s to 2.3 min each on 4 vCPUs (Intel Xeon).", "PBEsol+U relaxation, 2 runs (18 atoms, spin-polarised): 9 s (36 k-points, 6 steps) and 29 s (144 k-points, 2 steps) on 16 vCPUs.", "PBEsol+U single point with band energies, 2 runs (18 atoms, 144 k-points, spin-polarised): 12 s (bands at 38 k-points) and 35 s (bands at 76 k-points) on 16 vCPUs.", "PBEsol+U DFPT permittivity and Born charges with their ground state (18 atoms, 36 k-points, further k-points of its own for the field's response, spin-polarised): 1.8 min on 16 vCPUs (Intel Xeon).", "phono3py and FourPhonon, phonon Boltzmann transport with three-phonon scattering and randomly sampled four-phonon processes, after a fit of force constants to given forces (18 atoms, 350 three-phonon q-points): 2.2 min on 16 vCPUs (AMD EPYC).", "Together these used 180 vCPU-hours."]}}